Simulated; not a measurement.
{"formula": "Nb4MnSi3", "space_group": "I4/mcm", "property": "relaxed structure and formation energy", "method": {"name": "r²SCAN", "program": "dft", "known_error": "On magnetic metals in our tests, it missed measured formation enthalpies by 0.08 eV per atom and volumes by 2% on average. Its competing phases and elements may have used any of our builds. Put on one zero, their energies agreed within 0.13 meV per atom in nine of ten, but about one magnetic run in fifty ended in another state."}, "notes": ["A learned potential took the relaxation's first steps, and DFT finished it. No distortion of lower symmetry was looked for, except any that an order of spins or orbitals brings, so the crystal may be unstable against one.", "The hull is built from a list of measured and predicted phases of these elements, in the same method. Most of those were relaxed by a learned potential and then loosely by DFT, which in a few left the potential's cell as it was.", "In our tests the cohesive energies of 22 transition metals missed by 0.4 eV per atom on average, and a compound carries its elements' errors in proportion.", "The states at the Fermi level are averaged over about 0.1 eV.", "A label such as Si1 counts that element's sites, in the structure's order.", "The formation energy is relative to bcc Nb, antiferromagnetic δ-Mn (lower in r²SCAN than its usual form) and diamond Si.", "Our list of phases has no other structure of this formula, so none was compared.", "r²SCAN can give a metal moments that are too large, or that the real one lacks, and can choose the wrong order."], "caution": "Some of these results are doubtful; see the notes after them.", "structure": {"cell": {"a": 9.931, "c": 4.956}, "sites": [["Nb", "16k", 0.0817, 0.2182, 0], ["Mn", "4b", 0, 0.5, 0.25], ["Si", "4a", 0, 0, 0.25], ["Si", "8h", 0.1545, 0.6545, 0]], "relaxed_in": "r²SCAN", "before_relaxation": {"source": "a calculated one from the Alexandria database", "space_group": "I4/mcm", "cell": {"a": 9.929, "c": 4.977}, "sites": [["Nb", "16k", 0.0816, 0.2189, 0], ["Mn", "4b", 0, 0.5, 0.25], ["Si", "4a", 0, 0, 0.25], ["Si", "8h", 0.1519, 0.6519, 0]]}}, "values": {"formation_energy_eV_per_atom": -0.656, "energy_above_hull_meV_per_atom": 23, "cohesive_energy_eV_per_atom": 6.03, "band_gap_eV": 0.0, "states_at_fermi_level_per_eV_per_atom": 0.31, "unenhanced_sommerfeld_coefficient_mJ_per_K2_per_mol_of_atoms": 0.73, "density_g_per_cm3": 6.94, "volume_Å3_per_atom": 15.28, "magnetic_order": "antiferromagnetic", "kind_of_order_is_decided_in_this_method": true, "net_moment_μB_per_formula_unit": 0.0, "dimensions_of_bonding": 3, "is_polar": false, "nearest_neighbours_Å": {"Mn–Mn": 2.48, "Si–Si": 2.48, "Mn–Si": 2.5, "Nb–Si": 2.62}, "neighbours": {"Nb": "6 Si at 2.62 to 2.87 Å, 7 Nb at 2.81 to 3.27 Å and 2 Mn at 3.17 Å", "Mn": "2 Mn at 2.48 Å, 4 Si at 2.50 Å and 8 Nb at 3.17 Å", "Si1": "2 Si at 2.48 Å and 8 Nb at 2.62 Å", "Si2": "2 Mn at 2.50 Å and 8 Nb (2 at 2.66, 2 at 2.69 and 4 at 2.87 Å)"}, "lowest_mixture_of_other_formulas": [{"formula": "Nb5Si3", "space_group": "I4/mcm", "share_of_atoms": 0.571, "formation_energy_eV_per_atom": -0.738, "structure_is_from": "the Materials Project"}, {"formula": "NbMnSi", "space_group": "Pnma", "share_of_atoms": 0.375, "formation_energy_eV_per_atom": -0.61, "structure_is_by_analogy": true}, {"formula": "NbSi2", "space_group": "P6_422", "share_of_atoms": 0.054, "formation_energy_eV_per_atom": -0.535, "structure_is_from": "the Materials Project"}], "energy_above_that_mixture_meV_per_atom": 23}, "notes_on_the_results": {"notes": ["A non-collinear magnetic order, of which none was calculated, is likely to be lower.", "In its magnetic order, a distortion shifts atoms by up to 0.02 Å, which is averaged out in the structure that is given."]}, "run_times": {"relaxation_and_ground_state": ["The learned potential PET-OMat, first guess at the structure, which DFT may not use (16 atoms): 10 s on 4 vCPUs (AMD EPYC).", "r²SCAN single point, 5 runs (16 atoms): from 11 s (180 k-points, light settings) to 27 s (180 k-points, spin-polarised, light settings) on 4 vCPUs (AMD EPYC), summing to 94 s.", "r²SCAN single point, 12 runs (spin-polarised): from 14 s (32 atoms, 90 k-points, light settings) to 84 s (32 atoms, 192 k-points) on 16 vCPUs (AMD EPYC), summing to 7.2 min.", "r²SCAN relaxation, 4 runs (spin-polarised): from 15 s (16 atoms, 160 k-points, 5 steps) to 95 s (64 atoms, 54 k-points, 5 steps) on 16 vCPUs (AMD EPYC), summing to 3.5 min.", "r²SCAN single point with band energies (64 atoms, 96 k-points, bands at 54 k-points, spin-polarised): 2.3 min on 16 vCPUs (AMD EPYC).", "Together these used 3.6 vCPU-hours."]}}